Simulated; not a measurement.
{"formula": "AgZn2Al", "space_group": "Pmm2", "property": "relaxed structure and formation energy", "method": {"name": "r²SCAN", "program": "dft", "known_error": "On alloys and other crystals with few anions or none in our tests, it missed measured formation enthalpies by 0.05 eV per atom and volumes by 1.5% on average. Its competing phases and elements may have used any of our builds. Put on one zero, their energies agreed within 0.13 meV per atom in nine of ten, but about one magnetic run in fifty ended in another state."}, "notes": ["A learned potential took the relaxation's first steps, and DFT finished it. No distortion of lower symmetry was looked for, except any that an order of spins or orbitals brings, so the crystal may be unstable against one.", "The hull is built from a list of measured and predicted phases of these elements, in the same method. Most of those were relaxed by a learned potential and then loosely by DFT, which in a few left the potential's cell as it was.", "In our tests the cohesive energies of 22 transition metals missed by 0.4 eV per atom on average, and a compound carries its elements' errors in proportion.", "The states at the Fermi level are averaged over about 0.1 eV.", "A label such as Zn1 counts that element's sites, in the structure's order.", "The formation energy is relative to fcc Ag, hcp Zn and fcc Al."], "structure": {"cell": {"a": 2.849, "b": 4.513, "c": 4.769}, "sites": [["Ag", "1a", 0, 0, 0], ["Zn", "1c", 0.5, 0, 0.499], ["Zn", "1d", 0.5, 0.5, 0.8171], ["Al", "1b", 0, 0.5, 0.3261]], "relaxed_in": "r²SCAN", "before_relaxation": {"source": "a calculated one from the Alexandria database", "space_group": "Pmm2", "cell": {"a": 2.909, "b": 4.613, "c": 4.768}, "sites": [["Ag", "1a", 0, 0, 0], ["Zn", "1c", 0.5, 0, 0.4969], ["Zn", "1d", 0.5, 0.5, 0.8159], ["Al", "1b", 0, 0.5, 0.3272]]}}, "values": {"formation_energy_eV_per_atom": 0.007, "energy_above_hull_meV_per_atom": 43, "cohesive_energy_eV_per_atom": 2.34, "band_gap_eV": 0.0, "states_at_fermi_level_per_eV_per_atom": 0.25, "unenhanced_sommerfeld_coefficient_mJ_per_K2_per_mol_of_atoms": 0.59, "density_g_per_cm3": 7.19, "volume_Å3_per_atom": 15.33, "magnetic_order": "none", "dimensions_of_bonding": 3, "is_polar": true, "nearest_neighbours_Å": {"Zn–Zn": 2.72, "Ag–Al": 2.74}, "neighbours": {"Ag": "2 Al at 2.74 Å, 8 Zn (2 at 2.77, 2 at 2.78 and 4 at 2.81 Å) and 2 Ag at 2.85 Å [anticuboctahedron]", "Zn1": "4 Zn (2 at 2.72 and 2 at 2.85 Å), 4 Ag (2 at 2.77 and 2 at 2.78 Å) and 4 Al at 2.79 Å [anticuboctahedron]", "Zn2": "4 Zn (2 at 2.72 and 2 at 2.85 Å), 4 Al (2 at 2.74 and 2 at 2.81 Å) and 4 Ag at 2.81 Å [anticuboctahedron]", "Al": "2 Ag at 2.74 Å, 8 Zn (2 at 2.74, 4 at 2.79 and 2 at 2.81 Å) and 2 Al at 2.85 Å [anticuboctahedron]"}, "lowest_mixture_of_other_formulas": [{"formula": "AgZn2", "space_group": "Fd-3m", "share_of_atoms": 0.75, "formation_energy_eV_per_atom": -0.048, "structure_is_by_analogy": true}, {"formula": "Al", "share_of_atoms": 0.25}], "energy_above_that_mixture_meV_per_atom": 43}, "notes_on_the_results": {"notes": ["Another structure of this formula, one from Alexandria in space group R-3m, lies 5 meV per atom below the crystal, which counts as a tie, and has nearly the same volume.", "No lower state came from starting with parallel spins."]}, "run_times": {"relaxation_and_ground_state": ["The learned potential PET-MAD, first guess at the structure, which DFT may not use (4 atoms): 11 s on 4 vCPUs (Intel Xeon).", "r²SCAN single point, 4 runs (4 atoms): from 8 s (144 k-points, spin-polarised) to 16 s (480 k-points, spin-polarised, light settings) on 4 vCPUs (Intel Xeon), summing to 48 s.", "r²SCAN relaxation (4 atoms, 600 k-points, 6 steps): 19 s on 4 vCPUs (Intel Xeon).", "r²SCAN relaxation (4 atoms, 3,366 k-points, 7 steps): 27 s on 16 vCPUs (Intel Xeon).", "r²SCAN single point with band energies (4 atoms, 672 k-points, bands at 524 k-points): 24 s on 4 vCPUs (Intel Xeon).", "Together these used 14 vCPU-minutes."]}}